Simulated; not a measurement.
{"formula": "BaZnGa", "space_group": "C2/m", "property": "electric field gradients and quadrupole couplings", "method": {"name": "r²SCAN", "program": "dft", "known_error": "In our tests on 74 crystals, 83 quadrupole couplings of various elements lay typically 10% from the measured ones, and within 25% four times in five, though small ones can be far off."}, "notes": ["The gradients are for atoms at rest. Vzz is the tensor's principal value of largest size. A coupling is the size of eQVzz/h, for the isotope's tabulated quadrupole moment Q (Stone, IAEA, INDC(NDS)-0833, 2021)."], "caution": "Some of these results are doubtful; see the notes after them.", "values": {"sites": {"Ba": {"Vzz_1e21_V_per_m2": 6.36, "asymmetry": 0.2, "isotope": "137Ba", "quadrupole_coupling_size_MHz": 36.3, "highest_NQR_line_MHz": 18.3}, "Zn": {"Vzz_1e21_V_per_m2": 4.84, "asymmetry": 0.47, "isotope": "67Zn", "quadrupole_coupling_size_MHz": 14.3, "highest_NQR_line_MHz": 4.12}, "Ga": {"Vzz_1e21_V_per_m2": 2.7, "asymmetry": 0.54, "Vzz_axis": "towards a neighbouring Ga", "isotope": "69Ga", "quadrupole_coupling_size_MHz": 11.2, "highest_NQR_line_MHz": 5.85}}}, "structure": {"cell": {"a": 11.754, "b": 4.428, "c": 7.94, "beta": 127.93}, "sites": [["Ba", "4i", 0.064, 0, 0.3354], ["Zn", "4i", 0.2804, 0, 0.1599], ["Ga", "4i", 0.3563, 0, 0.9156]], "relaxed_in": "r²SCAN", "starting_structure": "a calculated one from the Alexandria database"}, "ground_state": {"method": "r²SCAN", "program": "dft", "energy_above_hull_meV_per_atom": 31, "magnetic_order": "none"}, "notes_on_the_results": {"notes": ["By Löwdin's projections, Ga's p orbital along the axis of Vzz holds 0.82 electrons, and the two across it 0.95 each on average. These counts move charge from anions to cations, so they compare only between sites with like neighbours, and to about 0.03 electron. In our tests an imbalance of under 0.2 electron followed the gradient poorly.", "At Ba and Zn, a coarser mesh of k-points may change the gradient by up to a quarter, or by 0.04 × 10²¹ V/m² where it is small."]}, "run_times": {"this_property": ["r²SCAN single point with electric field gradients, 2 runs (6 atoms): 11 s (1,176 k-points) and 18 s (2,673 k-points) on 16 vCPUs (AMD EPYC).", "r²SCAN single point (6 atoms, 576 k-points): 34 s on 4 vCPUs (AMD EPYC).", "Together these used 10 vCPU-minutes."]}}